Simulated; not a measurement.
{"material": "amorphous Sb₃₃Se₆₇", "nominal_atomic_percent": {"Sb": 33.0, "Se": 67.0}, "how_its_cells_were_made": "A learned potential (a NEP) cooled 6 melts of about 100 atoms (starting temperature 1200 K) at 0.7 to 2.1 K/ps, under 0.3 GPa, and another, PET-MAD, annealed them. VASP, in r²SCAN+rVV10 without spin, then relaxed each glass's atoms and volume at 0 K. The melts were cooled under a load, which was chosen to bring six trial glasses near their measured densities. So fast a quench leaves more disorder than a real glass has, and the composition may really crystallise or unmix.", "cell": "Number 6 of 6. One cell's values scatter about the glass's.", "atoms_in_the_cell": {"Sb": 34, "Se": 69}, "structure": {"method": "A learned potential's quench, last relaxed in r²SCAN+rVV10 by our DFT code.", "cubic_cell_side_angstrom": 14.575, "positions_angstrom": {"Sb": [[9.4, 8.55, 4.05], [5.55, 3.67, 3.72], [12.96, 8.02, 12.27], [12.96, 14.57, 10.02], [11.86, 3.42, 12.44], [3.5, 0.44, 3.19], [8.51, 3.13, 0.52], [5.26, 9.4, 3.07], [1.1, 14.06, 12.49], [10.76, 10.65, 10.77], [7.36, 13.83, 10.02], [4.06, 6.8, 0.37], [7.64, 11.98, 3.61], [12.59, 6.74, 4.77], [12.12, 3.13, 2.06], [14.32, 4.67, 9.88], [13.8, 11.11, 0.08], [7.72, 10.65, 13.53], [6.28, 1.33, 6.69], [3.47, 0.56, 9.64], [4.82, 12.08, 7.28], [2.53, 3.54, 13.36], [7.85, 8.85, 8.48], [10.11, 0.52, 7.47], [14.43, 14.52, 2.18], [10.43, 6.41, 0.37], [12.86, 11.02, 4.56], [6.59, 5.29, 8.3], [1.86, 7.32, 3.86], [6.02, 4.19, 12.13], [0.59, 3.76, 4.93], [3.06, 11.96, 0.64], [7.53, 14.05, 14.51], [13.64, 9.72, 8.7]], "Se": [[2.3, 11.45, 7.57], [1.26, 14.51, 4.39], [12.66, 5.0, 14.47], [11.6, 10.89, 1.59], [6.71, 7.02, 12.73], [0.92, 6.86, 10.97], [9.58, 5.05, 2.33], [3.63, 0.71, 12.18], [8.99, 3.0, 7.45], [5.27, 8.95, 9.07], [5.78, 12.47, 13.38], [4.09, 14.48, 6.45], [0.95, 13.47, 10.0], [4.15, 6.23, 3.04], [0.56, 7.56, 8.71], [3.2, 2.99, 2.8], [13.85, 10.26, 11.24], [1.68, 5.83, 14.42], [11.92, 12.7, 8.28], [10.45, 10.58, 5.39], [7.14, 10.04, 5.26], [10.64, 1.65, 0.46], [11.77, 8.03, 2.7], [11.79, 5.14, 10.5], [10.13, 0.84, 9.98], [14.09, 8.69, 5.61], [13.39, 2.26, 7.87], [7.98, 10.23, 1.69], [8.15, 6.65, 9.87], [12.91, 4.09, 6.3], [9.57, 6.75, 6.04], [12.67, 13.77, 12.35], [2.2, 11.08, 5.26], [8.08, 10.71, 10.42], [4.8, 3.5, 6.22], [7.14, 6.78, 6.22], [4.51, 6.96, 8.1], [3.49, 9.05, 5.21], [8.81, 1.57, 3.96], [6.07, 1.61, 9.38], [9.1, 3.56, 5.11], [10.51, 9.13, 12.85], [9.41, 12.62, 13.37], [0.88, 11.3, 2.09], [14.51, 2.35, 1.19], [3.65, 4.65, 11.23], [5.05, 12.47, 9.83], [14.53, 2.94, 11.86], [1.96, 11.6, 12.91], [7.63, 1.45, 12.9], [14.15, 5.43, 3.11], [5.04, 4.08, 14.51], [14.13, 8.56, 14.54], [13.57, 12.68, 6.56], [1.97, 5.72, 5.94], [2.43, 0.06, 0.82], [3.12, 9.08, 1.3], [1.07, 1.77, 7.38], [8.03, 13.39, 7.51], [9.2, 4.76, 13.14], [2.38, 3.01, 8.99], [10.81, 13.11, 1.6], [12.58, 0.94, 3.99], [4.58, 7.92, 12.46], [6.82, 7.17, 0.51], [11.26, 8.7, 9.09], [11.18, 13.62, 3.92], [5.06, 12.02, 3.23], [6.45, 1.09, 3.51]]}}, "density": {"method": "The volume that VASP's r²SCAN+rVV10 gave after the learned potential's quench.", "known_error": "It was about 4% under the measured density in 32 chalcogenide glasses and films.", "g_per_cm3": 5.14}, "thermal_conductivity": {"method": "Calculated by the harmonic theory of Allen and Feldman, in r²SCAN+rVV10 without spin, by our plane-wave PAW DFT code. That relaxed the cell's atoms again at its volume, to 0.003 eV/Å, and found its force constants by perturbation theory, at 300 eV and Γ. They were interpolated to 4×4×4 wavevectors. The long-ranged forces of the Born charges are left out in this cell, where the filled and empty levels at that k-point, which may be a defect's, lie within 0.5 eV, and the levels there are smeared by 0.05 eV. A mode's diffusivity sums its couplings to the others by the heat flux, and we gave that sum's delta function a Gaussian's standard deviation of 0.32 meV, which is four spacings of the lower half of the modes. The modes have Bose–Einstein statistics, and the structure is frozen at every temperature. Anharmonicity, the long free paths of sound waves, any electrons' heat and a film's interfaces are left out.", "known_error": "It usually reads low, and it failed its check on changes. For about 35 chalcogenide glasses and films at room temperature, it gave a median of about 0.75 of the measured value, and 0.6 to 1.15 for eight in ten. Most bulk selenides read about 0.7, as did Ge₂Sb₂Te₅, the best-measured film, while one laboratory's films and two Te-rich glasses mostly read high. It followed the changes among bulk Ge–Ga–Se glasses, but among like tellurides it did worse than assuming none. Other temperatures are unchecked, and many such glasses soften or crystallise below 600 K.", "cautions": ["Some of these results are doubtful; see the notes after them."], "at_300_k_w_per_m_k": 0.177, "along_x_y_and_z_at_300_k_w_per_m_k": [0.206, 0.172, 0.152], "by_temperature_w_per_m_k": {"100 K": 0.161, "150 K": 0.17, "200 K": 0.174, "250 K": 0.176, "300 K": 0.177, "400 K": 0.178, "500 K": 0.178, "600 K": 0.179}, "notes_on_the_results": {"cautions": ["In this cell, some interpolated modes away from Γ are imaginary, and are left out."]}}, "notes_on_the_results": {"remarks": ["1 of the 6 melts showed Bragg peaks at first, and ended amorphous only when cooled again, faster."]}, "run_times": ["r²SCAN+rVV10 relaxation, perturbation theory and Allen–Feldman sums in our DFT code (103 atoms): 1,218 s on 16 vCPUs (AMD EPYC)."]}